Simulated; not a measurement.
{"formula": "AuInS", "space_group": "P2_1/c", "property": "point defect", "of": {"defect": "S vacancy"}, "method": {"name": "r²SCAN supercell at one k-point, searched from several starting structures in PBEsol, corrected for its size, and set against HSE06's band edges", "program": "VASP 6.6.1, with our DFT code for the band edges and the permittivity, and pydefect 0.10.1 for the correction", "known_error": "Seven anion vacancies' levels were 0.6 eV from measured ones on average; formation energies were 0.5 eV off for Schottky and Frenkel pairs, nearly all in halides, and a like calculation of neutral oxygen vacancies was 0.8 eV off."}, "notes": ["Charges from +2 to 0 were calculated, in a supercell of 48 atoms whose images lie 9.9 Å apart. There, at one mean-value k-point, away from Γ, VASP relaxed seven defect structures with PBEsol, and then, with r²SCAN, the best at each charge that the defect held. A relaxation stops, often at its first step in the second functional, once it is predicted to gain under 4 meV more in the first or 8 meV in the second, and that gain is counted. One that runs out of steps may have up to 50 meV left. The size correction (after Kumagai and Oba) uses a static permittivity of 12 to 25 by axis.", "The remaining notes are on the crystal's structure and ground state.", "The gap in r²SCAN is typically 20 to 30% too narrow, by our tests."], "caution": "Some of these results are doubtful; see the notes after them.", "structure": {"cell": {"a": 6.608, "b": 6.419, "c": 7.206, "beta": 114.58}, "sites": [["Au", "4e", 0.2342, 0.2417, 0.2561], ["In", "4e", 0.3674, 0.6139, 0.1963], ["S", "4e", 0.1397, 0.6263, 0.8017]], "relaxed_in": "r²SCAN", "starting_structure": "a calculated one from the Alexandria database"}, "values": {"host_band_gap_eV": 1.39, "stable_charges": [2, 0], "further_charges_may_be_stable": true, "transition_levels": [{"charges": "+2/0", "above_valence_band_eV": 0.69, "below_conduction_band_eV": 0.7}], "formation_energy_with_fermi_level_at_valence_band_top_eV": {"+2": 0.2, "+1": 1.12, "0": 1.58}, "formation_energy_with_fermi_level_in_mid_gap_eV": 1.58, "growth_for_these_energies": {"favours_the_defect": "most", "chemical_potentials_from_elements_at_0_K_eV": {"S": -0.91}, "in_equilibrium_with": ["the phases into which the crystal would decompose, in its place", "solid AuIn from our own calculations", "solid Au₁₀In₃ from the Materials Project", "solid In₂S₃ from the Materials Project"]}, "capture_of_a_carrier": {"charge_before": 1, "captures": "hole", "zero_phonon_line_eV": 0.92, "relaxation_energy_eV": 0.57, "mean_phonon_energy_meV": 9, "huang_rhys_factor": 62.8, "classical_barrier_to_nonradiative_capture_eV": 0.05, "emission_peak_if_radiative_eV": null, "emission_width_at_300_K_eV": null}}, "ground_state": {"method": "r²SCAN", "program": "our DFT code", "energy_above_hull_meV_per_atom": 42, "magnetic_order": "none"}, "notes_on_the_results": {"notes": ["Aligned by the mean electrostatic potential, HSE06's valence-band top lies 0.21 eV below r²SCAN's, and its conduction-band bottom 0.05 eV above r²SCAN's, whose gap is 1.13 eV with the supercell's settings. These values leave out spin–orbit coupling, which hardly changes the ground state's gap. Unless it is said below, a deep level stays put while those edges move, so its depth changes by that edge's shift.", "The level (+2/0) takes more than one electron at once (negative U), and there the charge +1 lies 0.23 eV higher.", "At a charge of +2, its 2 nearest Au (at first 2.49 Å away) move about 0.2 Å outwards, and its 2 nearest In (at first 2.56 to 2.61 Å away) move by 0.2 to 0.7 Å outwards. At a charge of 0, its 2 nearest Au (at first 2.49 Å away) move about 0.05 Å outwards, and its 2 nearest In (at first 2.56 to 2.61 Å away) move by 0.2 to 0.8 Å inwards.", "These energies put the crystal 42 meV per atom above its competing phases of other formulas, so it is taken as level with them, which narrows the chemical potentials' range or fixes them.", "At a charge of +1 the defect can capture a hole from the valence-band top, which frees 0.92 eV. The atoms then move, by 12.1 amu^½ Å in mass-weighted distance, and give 0.57 eV to phonons, so the emission peaks at 0.35 eV. Of that relaxation, 0.09 eV is the correction for the cell's size, mostly for the ions' polarisation beyond it. The motion and its forces are only those within the cell. By the forces that set off that motion, the phonons' mean energy is 9 meV, and so the Huang–Rhys factor is 63. That makes the band 0.17 eV wide at half its height in the cold, and 0.41 eV at 300 K. The two states' parabolas cross 0.05 eV up, which is the classical barrier to capture without light. Any error in HSE06's gap passes into these energies. This capture is at the level (+2/+1), 0.92 eV above the valence-band top and 0.47 eV below the conduction-band bottom. That isn't among the levels above, since the state at a charge of +1 misses being stable by 0.23 eV where it comes nearest. In that state, with one unpaired electron and 35% of the atoms' spin on two In and one Au, its 2 nearest Au (at first 2.49 Å away) move about 0.15 Å outwards, and its 2 nearest In (at first 2.56 to 2.61 Å away) move about 0.15 Å inwards. Stiff modes rule the phonons' mean energy, so the Huang–Rhys factor is a lower bound. By these energies so much of what the capture frees goes to phonons that it would hardly give light, so its peak and width are only for information. In our tests in GaN, this method's emission peaks were 0.15 to 0.9 eV too low.", "No run was made at a negative charge, since the search stops where PBEsol shows no level of the defect's own for more electrons, so such a state isn't ruled out."]}, "run_times": {"this_property": ["Our DFT code, r²SCAN single point (12 atoms, 36 k-points): 12 s on 4 vCPUs (Intel Xeon).", "Our DFT code, HSE06 single point with band energies (12 atoms, 64 k-points, bands at 7 k-points): 3.3 min on 16 vCPUs (AMD EPYC).", "Our DFT code, r²SCAN single point with band energies (12 atoms, 80 k-points, bands at 4 k-points): 20 s on 4 vCPUs (Intel Xeon).", "Our DFT code, r²SCAN DFPT Γ-point phonons, permittivity and Born charges with their ground state (12 atoms, 90 k-points, 7×7×7 k-mesh for the density and further k-points of its own for the field's response): 2.1 min on 16 vCPUs (AMD EPYC).", "pydefect, finite-size charge corrections, 8 runs: 1 to 4 s each on 4 vCPUs, summing to 22 s.", "Its runs, timed or not, include those on the perfect crystal, and any on an element, but not those behind its hull of competing phases."]}}